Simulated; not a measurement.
{"formula": "Ba2SiO4", "space_group": "Pnma", "property": "point defect", "of": {"defect": "interstitial O"}, "method": {"name": "DD-RSH-CAM supercell at one k-point, with the atoms relaxed from where r²SCAN left them after a search in PBEsol, and corrected for its size, with r²SCAN's changes of energy in a larger supercell of 112 atoms", "program": "VASP 6.6.1, with our DFT code for the band gap and the permittivities, and pydefect 0.10.1 for the correction", "known_error": "This sort of defect wasn't checked systematically, but donors' levels deeper than 0.1 eV were 0.4 eV from measured ones on average, and anion vacancies' 0.2 eV; those tests had no larger supercell and no relaxation in the hybrid."}, "notes": ["Charges from +2 to −2 were calculated, in a supercell of 56 atoms whose images lie 9.5 Å apart. There, at one mean-value k-point, away from Γ, VASP relaxed 50 defect structures with PBEsol, and then, with r²SCAN, the best at each charge that the defect held. A relaxation stops, often at its first step in the second functional, once it is predicted to gain under 4 meV more in the first or 8 meV in the second, and that gain is counted. One that runs out of steps may have up to 50 meV left. The size correction (after Kumagai and Oba) uses a static permittivity of 12.5 to 18.2 by axis.", "Each charge's spin was chosen at a k-point that splits degenerate levels, and in PBEsol unless another came close there, so a higher one may be the true one. Only its likeliest places were calculated, so a lower one may have been missed. Only the nearest neighbours are listed, so longer bonds may be left out.", "In our tests on nine oxides of Zn, Cd or main-group metals, DD-RSH-CAM's gap was always wider than the measured one, by 0.7 eV on average. So this gap may be too wide, and levels may lie nearer one edge or both than is given.", "The remaining notes are on the crystal's structure and ground state.", "The gap in r²SCAN is typically 20 to 30% too narrow, by our tests."], "caution": "Some of these results are doubtful; see the notes after them.", "values": {"host_band_gap_eV": 8.21, "stable_charges": null, "transition_levels": [{"charges": "+2/+1", "above_valence_band_eV": null, "below_conduction_band_eV": null}, {"charges": "+1/0", "above_valence_band_eV": 2.23, "below_conduction_band_eV": 5.98}, {"charges": "0/-2", "above_valence_band_eV": 4.32, "below_conduction_band_eV": 3.89}]}, "structure": {"cell": {"a": 7.521, "b": 5.802, "c": 10.257}, "sites": [["Ba", "4c", 0.0086, 0.25, 0.1943], ["Ba", "4c", 0.3389, 0.25, 0.9155], ["Si", "4c", 0.272, 0.25, 0.5794], ["O", "4c", 0.1941, 0.25, 0.4291], ["O", "4c", 0.4885, 0.25, 0.584], ["O", "8d", 0.1929, 0.0189, 0.6498]], "relaxed_in": "r²SCAN", "starting_structure": "a calculated one from the Materials Project"}, "ground_state": {"method": "r²SCAN", "program": "our DFT code", "energy_above_hull_meV_per_atom": 0, "magnetic_order": "none"}, "notes_on_the_results": {"notes": ["VASP then relaxed the perfect cell and five of the defect's structures in DD-RSH-CAM, on the same lattice. The perfect cell's atoms moved by up to 0.06 Å, which gained 0.24 eV, and the defect's structures were given the same moves beforehand. The valence-band top is the perfect cell's highest level, moved by r²SCAN's step from its k-point to the true top. The gap of 8.21 eV is DD-RSH-CAM's by our DFT code on r²SCAN's structure, plus the 0.03 eV by which relaxing widened it at the cell's k-point. DD-RSH-CAM's share of exact exchange falls from 100% at short range to 30% at long range, which is the inverse of the crystal's electronic permittivity, and is half way between at 0.3 Å.", "The study in r²SCAN has these doubts. At a charge of +2, but for the move of the valence-band top to HSE06's, holes are bound hardly more deeply than in the perfect crystal, if at all, and may lie on the host. So that charge isn't counted. Whether a charge more positive than +1 is stable isn't known, since that turns on an energy that this method can't give. The hybrid started only from its structures, so a level beside a charge of +2 isn't settled here either.", "With r²SCAN, VASP also relaxed the states that are stable or nearly so in a larger supercell, of 112 atoms whose images lie 12.7 Å apart, and corrected them likewise. That changed their energies by −0.08 eV at +2, −0.02 eV at +1, 0.00 eV at 0, +0.01 eV at −1 and −0.06 eV at −2. DD-RSH-CAM wasn't run in that cell, and its energies at those charges are given the same changes.", "As the Fermi level rises through the gap, the defect's charge seems to go from +2 to +1, then 0, then −2. (+2/+1) isn't settled, and came out 1.64 eV above the valence-band top and 6.57 eV below the conduction-band bottom. (+1/0) lies 2.23 eV above the valence-band top and 5.98 eV below the conduction-band bottom. (0/−2) lies 4.32 eV above the valence-band top and 3.89 eV below the conduction-band bottom. It takes more than one electron at once (negative U), and there the charge −1 lies 0.19 eV higher.", "Counting from the valence-band top, the study from r²SCAN's energies, in HSE06's gap of 6.4 eV, has (+2/+1) at 0.26 eV; (+1/0) at 1.12 eV; (0/−2) at 2.95 eV. That puts (+2/+1) 6.16 eV, (+1/0) 5.30 eV and (0/−2) 3.47 eV below HSE06's conduction-band bottom. Not all of that study's levels are settled.", "At a charge of −2, it has 1 Si at 1.76 Å and 1 Ba at 2.57 Å, and one O atom has moved 1.0 Å away from it. At a charge of 0, it has 1 O at 1.44 Å. At a charge of +1, with one unpaired electron and 92% of the atoms' spin on two O, it has 1 O at 1.30 Å. At a charge of +2, it has 2 O at 1.39 to 1.42 Å, and one O atom has moved 1.0 Å towards it.", "The defect's own relaxation in DD-RSH-CAM gained 2.63 eV at +2, 0.41 eV at +1, 0.12 eV at 0, 0.07 eV at −1 and 0.08 eV at −2.", "The following capture's numbers are only for information, and aren't settled, since one of its two states isn't counted as stable. At a charge of −2 the defect can capture a hole from the valence-band top, which frees 4.13 eV. The atoms then move, by 4.9 amu^½ Å in mass-weighted distance, and give 1.85 eV to phonons, so the emission peaks at 2.28 eV. Of that relaxation, 0.50 eV is the correction for the cell's size, mostly for the ions' polarisation beyond it. The motion and its forces are only those within the cell. By the forces that set off that motion, the phonons' mean energy is 53 meV, and so the Huang–Rhys factor is 35. That makes the band 0.74 eV wide at half its height in the cold, and 0.84 eV at 300 K. The two states' parabolas cross 0.71 eV up, which is the classical barrier to capture without light. Any error in DD-RSH-CAM's gap passes into these energies. This capture is at the level (−1/−2), 4.13 eV above the valence-band top and 4.08 eV below the conduction-band bottom. That isn't among the levels above, since the state at a charge of −1 misses being stable by 0.19 eV where it comes nearest. In that state, with one unpaired electron and 92% of the atoms' spin on two O, it has 1 Si at 1.90 Å, 1 O at 2.03 Å and 3 Ba at 2.63 to 2.72 Å, and one O atom has moved 0.9 Å away from it."]}, "run_times": {"this_property": ["Our DFT code, r²SCAN DFPT permittivity and Born charges with their ground state (28 atoms, 24 k-points, further k-points of its own for the field's response): 16 s on 16 vCPUs (AMD EPYC).", "Our DFT code, RPA@r²SCAN dielectric matrix at one q-point with its ground state (28 atoms, 2 k-points, 1,867 empty bands, 150 eV screening cutoff): 66 s on 16 vCPUs (AMD EPYC).", "Our DFT code, DD-RSH-CAM single point (28 atoms, 18 k-points): 56 s on 16 vCPUs (AMD EPYC 9R45).", "Our DFT code, DD-RSH-CAM's screened stand-in single point with band energies (28 atoms, 18 k-points, bands at 7 k-points): 2.6 min on 16 vCPUs (AMD EPYC).", "Our DFT code, r²SCAN single point (28 atoms, 24 k-points): 45 s on 4 vCPUs (AMD EPYC 7571).", "Our DFT code, HSE06 single point with band energies (28 atoms, 18 k-points, bands at 7 k-points): 2.0 min on 16 vCPUs (AMD EPYC 9R45).", "Our DFT code, r²SCAN single point with band energies (28 atoms, 54 k-points, bands at 4 k-points): 20 s on 4 vCPUs (Intel Xeon 6975P-C).", "Our DFT code, r²SCAN DFPT Γ-point phonons, permittivity and Born charges with their ground state (28 atoms, 24 k-points, further k-points of its own for the field's response): 4.1 min on 4 vCPUs (Intel Xeon 6975P-C).", "pydefect, finite-size charge corrections, 49 runs: 2 to 4 s each on 4 vCPUs, summing to 2.1 min.", "Its runs, timed or not, include those on the perfect crystal, and the semilocal search for the defect's structures."]}}